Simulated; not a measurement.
{"formula": "MgCdSn2As4", "space_group": "I-4", "property": "point defect", "of": {"defect": "O on As's site"}, "method": {"name": "HSE06 supercell at one k-point, with the atoms held where r²SCAN+rVV10 left them after a search in PBEsol, and corrected for its size", "program": "VASP 6.6.1, with our DFT code for the band gap and the permittivities, our DFT code for the step to the valence-band top, and pydefect 0.10.1 for the correction", "known_error": "Twenty donors' levels were 0.13 eV from measured ones on average, but the eight deeper than 0.1 eV were 0.3 off and the worst 1.2. Any check of this hybrid's levels against measurement, here or in the notes, used r²SCAN's step from the supercell's highest filled level to the valence-band top. None was repeated with the hybrid's own step, which is used here. That step is calculated in our DFT code, and is taken to be the same in VASP."}, "notes": ["Charges from +1 to −1 were calculated, in a supercell of 48 atoms whose images lie 11.3 Å apart. There, at one mean-value k-point, away from Γ, VASP relaxed eleven defect structures with PBEsol, and then, with r²SCAN+rVV10, the best at each charge that the defect held. A relaxation stops, often at its first step in the second functional, once it is predicted to gain under 4 meV more in the first or 8 meV in the second, and that gain is counted. One that runs out of steps may have up to 50 meV left. The size correction (after Kumagai and Oba) uses a static permittivity of 13.8 to 14.3 by axis.", "Only the nearest neighbours are listed, so longer bonds may be left out."], "caution": "The crystal's structure or ground state is in some doubt; see the notes after the results.", "values": {"host_band_gap_eV": 0.84, "stable_charges": [1, -1], "transition_levels": [{"charges": "+1/-1", "above_valence_band_eV": 0.72, "below_conduction_band_eV": 0.12}]}, "structure": {"cell": {"a": 6.094, "c": 11.909}, "sites": [["Mg", "2a", 0, 0, 0], ["Cd", "2c", 0, 0.5, 0.25], ["Sn", "2b", 0, 0, 0.5], ["Sn", "2d", 0, 0.5, 0.75], ["As", "8g", 0.2469, 0.2521, 0.8765]], "relaxed_in": "r²SCAN+rVV10", "starting_structure": "a calculated one from the Open Quantum Materials Database"}, "ground_state": {"method": "r²SCAN+rVV10", "program": "our DFT code", "energy_above_hull_meV_per_atom": 0, "magnetic_order": "none"}, "notes_on_the_results": {"notes": ["VASP then ran HSE06 on four of the defect's structures and on the perfect cell, with the atoms held. Those are the states that were stable in r²SCAN or might become so, and the hybrid hasn't tested any other charge. The valence-band top is the perfect cell's highest level, moved by HSE06's own step from its k-point to the true top, and the gap of 0.8 eV is HSE06's by our DFT code. These values leave out spin–orbit coupling, which narrows the ground state's gap by 0.08 eV. The step from the perfect cell's highest filled level to the valence-band top is 0.24 eV, by two HSE06 runs in our DFT code on r²SCAN+rVV10's structures: the perfect supercell at its one k-point, and the crystal's own cell on a k-mesh. Having only one k-point shifts that level, usually downwards through the exact exchange, and counting the step from it cancels that error.", "As the Fermi level rises through the gap, the defect's charge goes from +1 to −1. (+1/−1) lies 0.72 eV above the valence-band top and 0.12 eV below the conduction-band bottom. It takes more than one electron at once (negative U), and there the charge 0 lies 0.12 eV higher by a hydrogen-like estimate.", "Counting from the valence-band top, the study from r²SCAN+rVV10's energies, in the same gap, has (+1/−1) at 0.61 eV.", "At a charge of +1, it has 1 Mg at 2.02 Å and 2 Sn at 2.17 Å, where As had 1 Mg at 2.61 Å, 2 Sn at 2.61 Å and 1 Cd at 2.65 Å (of which 1 Cd is now 3.75 Å away), and lies 0.7 Å off the site. At a charge of −1, it has 1 Mg at 1.95 Å, 1 Sn at 2.03 Å and 1 Cd at 2.32 Å, where As had 1 Mg at 2.61 Å, 2 Sn at 2.61 Å and 1 Cd at 2.65 Å (of which 1 Sn is now 3.13 Å away), and lies 0.9 Å off the site.", "The remaining notes are on the crystal's structure and ground state.", "At its size, the gap in r²SCAN+rVV10 is typically 20 to 40% too narrow, by our tests, and can be under half the real one."]}, "run_times": {"this_property": ["Our DFT code, r²SCAN single point, 2 runs (8 atoms): 11 s (4×4×4 k-mesh) and 19 s (200 k-points) on 4 vCPUs (AMD EPYC).", "Our DFT code, r²SCAN single point with band energies, 3 runs (8 atoms, 5×5×5 k-mesh): from 12 s (bands at 3 k-points) to 30 s (bands at 97 k-points) on 4 vCPUs (AMD EPYC), summing to 56 s.", "Our DFT code, HSE06 single point (8 atoms, 75 k-points): 43 s on 16 vCPUs (AMD EPYC).", "Our DFT code, r²SCAN DFPT Γ-point phonons, permittivity and Born charges with their ground state (8 atoms, 200 k-points, further k-points of its own for the field's response): 2.8 min on 16 vCPUs (AMD EPYC).", "pydefect, finite-size charge corrections, 15 runs: 2 to 3 s each on 4 vCPUs, summing to 35 s.", "Our DFT code, HSE06 single point of the perfect supercell for the step to the valence-band top (48 atoms, 1 k-point): 31 s on 16 vCPUs (Intel Xeon).", "Our DFT code, HSE06 single point with band edges for the step to the valence-band top (8 atoms, 125 k-points): 23 s on 16 vCPUs (Intel Xeon).", "Its runs, timed or not, include those on the perfect crystal, and the semilocal search for the defect's structures."]}}